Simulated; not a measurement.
{"formula": "Ba5Sr5Mg2", "space_group": "C2/m", "property": "relaxed structure and formation energy", "method": {"name": "r²SCAN", "program": "dft", "known_error": "On alloys and other crystals with few anions or none in our tests, it missed measured formation enthalpies by 0.05 eV per atom and volumes by 1.5% on average. Its competing phases and elements may have used any of our builds. Put on one zero, their energies agreed within 0.13 meV per atom in nine of ten, but about one magnetic run in fifty ended in another state."}, "notes": ["A learned potential took the relaxation's first steps, and DFT finished it. No distortion of lower symmetry was looked for, except any that an order of spins or orbitals brings, so the crystal may be unstable against one.", "The hull is built from a list of measured and predicted phases of these elements, in the same method. Most of those were relaxed by a learned potential and then loosely by DFT, which in a few left the potential's cell as it was.", "The states at the Fermi level are averaged over about 0.1 eV.", "A label such as Ba1 counts that element's sites, in the structure's order.", "The formation energy is relative to bcc Ba, fcc Sr (ferromagnetic in r²SCAN, unlike the real metal; the moments lower that metal by about 8 meV per Sr atom) and hcp Mg.", "Our list of phases has no other structure of this formula, so none was compared."], "caution": "Some of these results are doubtful; see the notes after them.", "structure": {"cell": {"a": 18.871, "b": 6.332, "c": 12.516, "beta": 120.22}, "sites": [["Ba", "2a", 0, 0, 0], ["Ba", "4i", 0.1128, 0, 0.8028], ["Ba", "4i", 0.1636, 0, 0.4975], ["Sr", "2d", 0, 0.5, 0.5], ["Sr", "4i", 0.2455, 0, 0.2029], ["Sr", "4i", 0.4251, 0, 0.7782], ["Mg", "4i", 0.3508, 0, 0.9945]], "relaxed_in": "r²SCAN", "before_relaxation": {"source": "a calculated one from the Alexandria database", "space_group": "C2/m", "cell": {"a": 18.665, "b": 6.233, "c": 12.448, "beta": 119.92}, "sites": [["Ba", "2a", 0, 0, 0], ["Ba", "4i", 0.1088, 0, 0.7964], ["Ba", "4i", 0.1643, 0, 0.4955], ["Sr", "2d", 0, 0.5, 0.5], ["Sr", "4i", 0.2438, 0, 0.2042], ["Sr", "4i", 0.4243, 0, 0.7757], ["Mg", "4i", 0.3498, 0, 0.9977]]}}, "values": {"formation_energy_eV_per_atom": 0.017, "energy_above_hull_meV_per_atom": 57, "cohesive_energy_eV_per_atom": 1.86, "band_gap_eV": 0.0, "states_at_fermi_level_per_eV_per_atom": 1.14, "unenhanced_sommerfeld_coefficient_mJ_per_K2_per_mol_of_atoms": 2.7, "density_g_per_cm3": 3.02, "volume_Å3_per_atom": 53.84, "magnetic_order": "antiferromagnetic", "kind_of_order_is_decided_in_this_method": true, "net_moment_μB_per_formula_unit": 0.0, "dimensions_of_bonding": 3, "is_polar": false, "nearest_neighbours_Å": {"Sr–Mg": 3.62, "Ba–Mg": 3.88, "Ba–Sr": 3.97, "Sr–Sr": 4.35}, "neighbours": {"Ba1": "6 Sr (4 at 3.97 and 2 at 4.01 Å), 2 Ba at 3.99 Å and 4 Mg at 4.21 Å", "Ba2": "3 Mg (1 at 3.88 and 2 at 3.90 Å), 3 Ba (1 at 3.99, 1 at 4.38 and 1 at 4.65 Å) and 7 Sr at 4.17 to 4.64 Å", "Ba3": "8 Sr at 4.35 to 4.66 Å and 4 Ba (1 at 4.38, 2 at 4.52 and 1 at 4.65 Å) [cuboctahedron]", "Sr1": "4 Sr (2 at 4.35 and 2 at 4.37 Å) and 8 Ba (4 at 4.43 and 4 at 4.56 Å) [cuboctahedron]", "Sr2": "3 Mg (2 at 3.86 and 1 at 4.00 Å), 7 Ba at 4.01 to 4.66 Å and 3 Sr (1 at 4.35 and 2 at 4.61 Å)", "Sr3": "2 Mg at 3.62 and 3.72 Å, 7 Ba at 3.97 to 4.64 Å and 3 Sr (1 at 4.37 and 2 at 4.61 Å)", "Mg": "5 Sr at 3.62 to 4.00 Å and 5 Ba (1 at 3.88, 2 at 3.90 and 2 at 4.21 Å)"}, "lowest_mixture_of_other_formulas": [{"formula": "Ba13Sr2", "space_group": "P-1", "share_of_atoms": 0.462, "formation_energy_eV_per_atom": -0.022, "structure_is_from": "Alexandria"}, {"formula": "BaSr17", "space_group": "C2/m", "share_of_atoms": 0.288, "formation_energy_eV_per_atom": -0.006, "structure_is_by_analogy": true}, {"formula": "SrMg2", "space_group": "P6_3/mmc", "share_of_atoms": 0.25, "formation_energy_eV_per_atom": -0.111, "structure_is_from": "the Materials Project"}], "energy_above_that_mixture_meV_per_atom": 57}, "notes_on_the_results": {"notes": ["Only some starts reach its moments, and DFT often gives such a metal moments that the real one lacks, so this one's may not be real.", "In its magnetic order, a distortion strains the crystal by up to 0.5% and shifts atoms by up to 0.03 Å, which is averaged out in the structure that is given."]}, "run_times": {"relaxation_and_ground_state": ["The learned potential PET-MAD, first guess at the structure, which DFT may not use (12 atoms): 15 s on 4 vCPUs (AMD EPYC).", "r²SCAN single point, 2 runs (12 atoms): 18 s (60 k-points, light settings) and 93 s (24 k-points, spin-polarised) on 4 vCPUs (AMD EPYC).", "r²SCAN single point, 9 runs (spin-polarised, light settings): from 28 s (12 atoms, 60 k-points) to 1.8 min (24 atoms, 36 k-points) on 16 vCPUs (AMD EPYC), summing to 9.0 min.", "r²SCAN relaxation, 6 runs: from 27 s (12 atoms, 144 k-points, 5 steps) to 5.9 min (24 atoms, 36 k-points, spin-polarised, 7 steps) on 16 vCPUs (AMD EPYC), summing to 15 min.", "r²SCAN single point with band energies (24 atoms, 80 k-points, bands at 128 k-points, spin-polarised): 6.7 min on 16 vCPUs (AMD EPYC).", "Together these used 8.4 vCPU-hours."]}}